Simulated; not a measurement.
{"formula": "Li3MnTaO6", "space_group": "C2", "property": "band gap", "method": {"name": "HSE06, without phonons or spin–orbit coupling, but for the values that name the coupling", "program": "dft", "known_error": "In our tests on 44 magnetic insulators of 3d metals, HSE06 missed the measured gap, mostly an edge of absorption, by 0.7 eV on average, and was usually too wide."}, "notes": ["The least direct gap is taken within one spin.", "HSE06's band edges were sought on its k-mesh, at points where the ground state's bands lie at or near their edges, and where its own levels pointed to a narrower gap. So a place that symmetry doesn't fix is usually taken from those bands, and is only rough.", "Excitations within a partly filled d shell can absorb light far below this gap.", "That is with the moments along c, and is only an estimate, since a magnet's band edges may be other states in the two methods.", "Coordinates of k are in the reciprocal axes of the conventional cell.", "The remaining notes are on the crystal's structure and ground state.", "r²SCAN+U can choose the wrong magnetic order, or give one to a crystal that really has none."], "caution": "The crystal's structure or ground state is in some doubt; see the notes after the results.", "structure": {"cell": {"a": 5.084, "b": 8.854, "c": 5.085, "beta": 109.55}, "sites": [["Li", "2a", 0, 0, 0], ["Li", "2a", 0, 0.303, 0], ["Li", "2a", 0, 0.6866, 0], ["Mn", "2b", 0, 0.8224, 0.5], ["Ta", "2b", 0, 0.4885, 0.5], ["O", "4c", 0.2011, 0.6587, 0.739], ["O", "4c", 0.2262, 0.8419, 0.2679], ["O", "4c", 0.2422, 0.4607, 0.2682]], "relaxed_in": "r²SCAN+U (U = 1.7 eV on Mn)", "starting_structure": "a calculated one from the Open Quantum Materials Database"}, "values": {"band_gap_eV": 3.78, "gap_type": "indirect", "valence_top_at": "zone-boundary point k = (0, 1, 0)", "conduction_bottom_at": "near k = (0.69, 0, −0.33)", "least_direct_gap_eV": 4.0, "least_direct_gap_at": "near k = (0.69, 0, −0.33)", "band_gap_with_spin_orbit_eV": 3.79, "sizes_of_the_largest_moments_within_atomic_spheres_μB": {"Mn": 2.64}}, "ground_state": {"method": "r²SCAN+U", "program": "dft", "energy_above_hull_meV_per_atom": 54, "band_gap_eV": 2.6, "band_gap_with_spin_orbit_eV": 2.6, "magnetic_order": "ferromagnetic", "kind_of_order_is_decided_in_this_method": false}, "notes_on_the_results": {"notes": ["Both edges belong to the majority spin.", "The gap with spin–orbit coupling is HSE06's, plus the 0.01 eV that the coupling adds to the gap in r²SCAN+U on this structure.", "The remaining notes are on the crystal's structure and ground state.", "The magnetic order is undecided, since the lowest states are too close to rank with confidence.", "The gap depends on the order: in r²SCAN+U and on the same k-points, another state, with opposed spins and no net moment, has a gap that is 0.24 eV wider."]}, "run_times": {"this_property": ["HSE06 single point with band energies (11 atoms, 4×4×4 k-mesh, bands at 3 k-points, spin-polarised): 42 s on 16 vCPUs (Intel Xeon)."]}}